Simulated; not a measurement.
{"formula": "Tl2SrSe2", "space_group": "R-3m", "property": "band gap", "method": {"name": "HSE06, without phonons or spin–orbit coupling, but for the values that name the coupling", "program": "dft", "known_error": "In our tests on 56 compounds of Tl, Pb or Bi, HSE06 without spin–orbit coupling missed the measured gap by 0.5 eV on average, and was usually too wide."}, "notes": ["HSE06's band edges were sought on its k-mesh, at points where the ground state's bands lie at or near their edges, and where its own levels pointed to a narrower gap. So a place that symmetry doesn't fix is usually taken from those bands, and is only rough.", "The change that spin–orbit coupling makes to the gap is from HSE06 made self-consistent with it.", "In our tests on 16 gaps under 4 eV, HSE06 with the coupling was 0.2 eV narrower than measured on average, and it can be 1 eV narrower in an ionic crystal.", "Coordinates of k are in the reciprocal axes of the conventional cell."], "values": {"band_gap_eV": 1.82, "gap_type": "indirect, but nearly direct", "valence_top_at": "Γ", "conduction_bottom_at": "near k = (0.46, 0, 1.05)", "least_direct_gap_eV": 1.84, "least_direct_gap_at": "Γ", "band_gap_with_spin_orbit_eV": 1.6, "gap_type_with_spin_orbit": "direct, or nearly so", "least_direct_gap_with_spin_orbit_eV": 1.6}, "structure": {"cell": {"a": 4.404, "c": 27.998}, "sites": [["Tl", "6c", 0, 0, 0.2097], ["Sr", "3a", 0, 0, 0], ["Se", "6c", 0, 0, 0.3972]], "relaxed_in": "r²SCAN+rVV10", "starting_structure": "a calculated one from the Alexandria database"}, "ground_state": {"method": "r²SCAN+rVV10", "program": "dft", "energy_above_hull_meV_per_atom": 9, "band_gap_eV": 1.6, "band_gap_with_spin_orbit_eV": 1.4, "magnetic_order": "none"}, "run_times": {"this_property": ["HSE06 single point with band energies, 2 runs (5 atoms): 14 s (50 k-points, bands at 3 k-points) and 14 s (32 k-points, bands at 1 k-point) on 16 vCPUs (Intel Xeon).", "HSE06+SOC single point with band energies (5 atoms, 32 k-points, bands at 1 k-point): 50 s on 16 vCPUs (Intel Xeon).", "Together these used 21 vCPU-minutes."]}}